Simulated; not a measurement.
{"material": "amorphous SiO₂/largely crystalline HfO₂ with an oxide layer of 75% Sr and 25% V", "family": "dipole layers between amorphous silica and largely crystalline hafnia", "design": {"dopant": "V", "codopant": "Sr", "share": 75}, "added_cations_1e14_per_cm2": {"Sr": 5.44, "V": 1.81}, "method": "Learned potentials made this structure. NEP89 quenched the two films, and PET-MAD relaxed them, and then, with every mass set to 25 u, melted the middle of the stack at 5000 K, held it at 3200 K for 4.5 ps, cooled it to 1400 K in 9 ps and then to 100 K, and relaxed it. r²SCAN at 500 eV (PAW, Γ point, dipole correction) then relaxed it for up to 12 steps, towards 0.12 eV/Å. Atoms tagged 0 stayed where the potentials put them, and those tagged 2 moved as one body. The undoped stacks' and crystalline oxides' values were calculated beforehand in the DFT code, with the same PAW files. A threshold shift is the vacuum step of a blank, which is the same stack with a layer of HfO₂, less this stack's.", "check_against_measurements": "This method missed its check: for six elements, differences between mean shifts were 0.32 V off, where 0.25 was allowed and predicting no change gives 0.44. That supports a large change's direction, and not its size. The other quantities are unchecked. Measured with Sr alone, in other stacks: the most negative of five caps of unknown dose (Kirsch et al., Applied Physics Letters, 2008), whose shifts were 0.25 to 0.6 V in size (Sivasubramani et al., VLSI Symposium 2007). No measured shift was compared for V.", "limits": "There is no silicon channel, gate metal or fixed charge, and the layer was put at the interface by hand. The potentials have no explicit long-range electrostatics. PET-MAD's energies favour large dipoles more than r²SCAN's do, so it probably exaggerates differences between layers. The slab's free faces can set its gap. The melt's height is fixed by an assumed volume for each oxide, which the added thickness mostly repeats.", "note": "This is one small glass. Its step scatters from glass to glass by 0.6 to 1.2 V, depending on the layer, so only the mean of many is a prediction. A state's shares are as the DFT code divides it among the atoms, and another division would give other shares.", "zero_of_the_shifts": "The blank only adds HfO₂ to HfO₂, which should shift nothing, yet its vacuum step lies 0.26 ± 0.05 V from that of the stack with no layer, for an unknown cause. So the zero of these shifts is unsure by about that much, and those from the blank were mostly more negative than the measured ones.", "threshold_shift_of_all_cells_V": {"mean": -0.966, "standard_error": 0.083, "cells": 128, "mean_from_the_stack_with_no_layer": -0.702}, "r2SCAN": {"vacuum_step_hafnia_less_silica_eV": -0.538, "slab_gap_eV": 2.549, "highest_filled_state_shares": {"O": 0.95, "Si": 0.0, "Hf": 0.04, "Sr": 0.0, "V": 0.0}, "lowest_empty_state_shares": {"O": 0.28, "Si": 0.01, "Hf": 0.03, "Sr": 0.01, "V": 0.68}, "threshold_shift_V": -1.323, "largest_force_left_eV_per_angstrom": 0.09, "dopants": {"Sr": {"effective_coordination_number": 5.14, "oxygen_bond_angstrom": 2.513, "share_of_its_oxygens_on_Si": 0.35, "share_of_its_oxygens_on_Hf": 0.54}, "V": {"effective_coordination_number": 3.69, "oxygen_bond_angstrom": 1.699, "share_of_its_oxygens_on_Si": 0.25, "share_of_its_oxygens_on_Hf": 0.38}}, "Si_O_Si_bridges": 45, "oxygens_on_one_Si": 6, "O_O_bonds": 0}, "structure_from_the_learned_potentials": {"cell_angstrom": [10.5, 10.5, 29.0], "elements": "O O O O Si O Si O O O O O Si O O Si Si Si O Si Si O O O Si O Si O O Si O O O Si O O O O O Si Si O O Si O O O O O Si Si O O O O O O Si Si O Si O O O Si Si O O Si O O Si O Hf Hf O O O O O O O O O O O O Hf O O Hf Hf O O O Hf Hf O O Hf O Hf Hf O Hf Hf Hf Hf O O Hf O Hf O O O O O O O O O O Hf O O O O Hf Hf Hf Hf O O O O Hf O Hf O O Hf O O Sr Sr O V O Sr Sr Sr O V Sr O O O O O O O O", "tags": "0100111100100001010001101111000100100000111011001000101111110001101011012121122222111221122212221112111211211122221211112111212221121222222121111111111111111111111", "positions_angstrom": [[7.958, 3.794, 7.49], [5.526, 10.479, 11.305], [5.118, 6.359, 5.19], [9.864, 5.05, 5.94], [3.031, 9.307, 9.506], [0.756, 3.077, 9.629], [3.52, 4.289, 10.762], [7.706, 9.754, 11.763], [9.252, 0.925, 7.642], [0.346, 1.408, 5.509], [4.687, 3.354, 11.51], [6.62, 9.999, 7.504], [1.799, 3.466, 8.453], [5.679, 4.941, 7.279], [5.818, 0.955, 5.331], [0.455, 9.511, 10.977], [1.825, 1.175, 6.186], [6.315, 8.987, 11.313], [1.164, 7.209, 6.397], [4.845, 2.131, 5.882], [5.746, 4.946, 5.646], [6.358, 3.532, 9.55], [6.937, 2.127, 11.8], [1.703, 10.051, 6.192], [0.578, 3.575, 11.162], [5.639, 7.762, 12.074], [8.599, 5.624, 11.525], [7.225, 4.719, 11.641], [5.318, 7.782, 7.52], [0.31, 5.913, 6.971], [3.46, 8.271, 5.845], [2.073, 4.351, 11.517], [8.858, 8.914, 8.671], [5.643, 9.071, 8.453], [3.672, 8.083, 10.334], [2.117, 8.838, 8.271], [7.311, 4.863, 5.182], [4.976, 3.59, 5.13], [1.847, 2.175, 7.474], [2.095, 8.552, 6.672], [9.446, 7.519, 9.29], [0.036, 7.788, 14.786], [7.657, 0.769, 9.654], [9.296, 1.217, 6.012], [6.78, 8.236, 16.349], [3.222, 3.806, 9.229], [4.357, 10.012, 8.771], [9.771, 6.56, 7.997], [8.438, 6.692, 10.274], [6.4, 3.652, 7.963], [5.002, 7.804, 5.92], [8.697, 2.614, 5.436], [0.191, 8.009, 10.293], [8.28, 0.032, 5.463], [0.154, 9.308, 12.572], [10.078, 0.1, 10.156], [6.388, 8.548, 9.766], [8.959, 0.032, 8.963], [7.063, 0.671, 11.143], [0.286, 10.486, 15.021], [6.719, 10.214, 5.867], [3.318, 1.574, 5.608], [5.481, 2.404, 7.392], [0.268, 2.517, 12.249], [10.162, 9.259, 14.246], [8.514, 4.124, 5.994], [2.026, 9.969, 10.628], [6.064, 8.851, 5.242], [6.316, 3.497, 11.146], [6.971, 0.582, 16.503], [1.253, 4.799, 7.704], [4.19, 7.181, 11.553], [6.344, 2.444, 22.046], [9.303, 9.573, 19.571], [7.809, 2.441, 23.439], [10.432, 2.481, 18.097], [7.976, 3.969, 19.594], [1.091, 5.944, 22.049], [1.092, 9.448, 22.046], [1.094, 2.447, 22.056], [9.067, 9.457, 21.848], [3.855, 7.698, 23.805], [6.855, 4.444, 16.728], [5.11, 0.716, 20.211], [4.839, 9.502, 18.146], [6.661, 4.189, 23.868], [3.818, 9.458, 21.85], [9.368, 2.427, 19.741], [8.482, 9.417, 14.442], [3.854, 4.196, 23.816], [5.231, 7.692, 22.339], [7.814, 5.941, 23.438], [10.148, 5.687, 17.971], [1.416, 7.697, 23.858], [9.07, 2.445, 21.857], [5.225, 0.694, 22.338], [6.016, 7.77, 18.355], [5.022, 7.75, 20.178], [2.938, 2.815, 17.635], [10.475, 0.697, 22.341], [5.461, 6.422, 14.617], [6.298, 0.486, 18.597], [3.583, 9.453, 19.786], [6.667, 7.692, 23.864], [2.992, 3.447, 15.703], [6.639, 2.655, 15.929], [7.814, 9.446, 23.435], [3.7, 2.483, 19.543], [5.663, 2.438, 18.168], [10.362, 0.686, 20.29], [2.564, 5.944, 23.435], [6.341, 9.443, 22.049], [2.562, 2.445, 23.443], [9.101, 4.196, 23.812], [2.476, 4.074, 19.816], [1.41, 0.694, 23.867], [2.685, 0.683, 19.332], [4.948, 6.014, 18.198], [2.502, 7.846, 19.46], [4.989, 4.178, 20.157], [9.101, 0.693, 23.813], [9.938, 7.684, 20.176], [2.969, 5.204, 14.584], [9.171, 5.848, 19.679], [6.658, 0.694, 23.864], [3.233, 7.271, 12.842], [3.852, 0.697, 23.812], [1.413, 4.198, 23.87], [10.479, 7.697, 22.336], [6.333, 4.496, 18.645], [3.43, 5.978, 19.572], [10.478, 4.194, 22.344], [8.059, 1.014, 19.247], [9.068, 5.947, 21.852], [9.106, 7.698, 23.805], [3.821, 5.942, 21.852], [2.562, 9.449, 23.433], [3.818, 2.449, 21.857], [5.226, 4.19, 22.343], [1.062, 3.935, 16.094], [6.342, 5.94, 22.053], [1.081, 4.21, 18.128], [2.398, 1.901, 14.765], [7.355, 9.154, 18.996], [0.844, 6.43, 12.996], [4.184, 1.192, 13.374], [3.283, 7.739, 15.693], [3.842, 6.698, 14.55], [10.359, 9.47, 17.991], [1.312, 0.727, 17.215], [7.836, 6.064, 15.131], [1.088, 7.554, 17.132], [7.409, 6.361, 18.846], [7.026, 9.652, 15.398], [10.351, 2.314, 14.524], [5.791, 9.947, 14.354], [10.002, 4.827, 11.148], [4.257, 5.719, 10.888], [8.041, 2.964, 14.724], [2.395, 5.713, 17.892], [4.928, 2.8, 15.015], [8.874, 6.273, 12.943], [10.412, 4.239, 20.201]]}, "structure_after_r2SCAN": {"cell_angstrom": [10.5, 10.5, 29.0], "elements": "O O O O Si O Si O O O O O Si O O Si Si Si O Si Si O O O Si O Si O O Si O O O Si O O O O O Si Si O O Si O O O O O Si Si O O O O O O Si Si O Si O O O Si Si O O Si O O Si O Hf Hf O O O O O O O O O O O O Hf O O Hf Hf O O O Hf Hf O O Hf O Hf Hf O Hf Hf Hf Hf O O Hf O Hf O O O O O O O O O O Hf O O O O Hf Hf Hf Hf O O O O Hf O Hf O O Hf O O Sr Sr O V O Sr Sr Sr O V Sr O O O O O O O O", "tags": "0100111100100001010001101111000100100000111011001000101111110001101011012121122222111221122212221112111211211122221211112111212221121222222121111111111111111111111", "positions_angstrom": [[7.958, 3.794, 7.49], [5.541, 10.468, 11.238], [5.118, 6.359, 5.19], [9.864, 5.05, 5.94], [3.05, 9.294, 9.485], [0.749, 3.07, 9.608], [3.524, 4.249, 10.784], [7.718, 9.731, 11.726], [9.252, 0.925, 7.642], [0.346, 1.408, 5.509], [4.728, 3.334, 11.479], [6.62, 9.999, 7.504], [1.799, 3.466, 8.453], [5.679, 4.941, 7.279], [5.818, 0.955, 5.331], [0.523, 9.54, 10.915], [1.825, 1.175, 6.186], [6.328, 8.974, 11.273], [1.164, 7.209, 6.397], [4.845, 2.131, 5.882], [5.746, 4.946, 5.646], [6.379, 3.553, 9.545], [6.968, 2.117, 11.769], [1.703, 10.051, 6.192], [0.591, 3.478, 11.168], [5.632, 7.745, 12.002], [8.678, 5.601, 11.579], [7.266, 4.733, 11.641], [5.318, 7.782, 7.52], [0.31, 5.913, 6.971], [3.46, 8.271, 5.845], [2.099, 4.2, 11.575], [8.858, 8.914, 8.671], [5.643, 9.071, 8.453], [3.685, 8.022, 10.227], [2.117, 8.838, 8.271], [7.311, 4.863, 5.182], [4.976, 3.59, 5.13], [1.847, 2.175, 7.474], [2.095, 8.552, 6.672], [9.48, 7.528, 9.301], [-0.004, 7.887, 14.71], [7.692, 0.768, 9.647], [9.296, 1.217, 6.012], [6.998, 8.648, 16.119], [3.214, 3.81, 9.238], [4.357, 10.012, 8.771], [9.771, 6.56, 7.997], [8.537, 6.673, 10.322], [6.4, 3.652, 7.963], [5.002, 7.804, 5.92], [8.697, 2.614, 5.436], [0.249, 8.055, 10.227], [8.28, 0.032, 5.463], [0.238, 9.426, 12.494], [10.154, 0.124, 10.08], [6.418, 8.528, 9.731], [8.982, 0.026, 8.958], [7.078, 0.659, 11.125], [0.665, 10.488, 14.92], [6.719, 10.214, 5.867], [3.318, 1.574, 5.608], [5.481, 2.404, 7.392], [0.303, 2.34, 12.18], [10.35, 9.388, 14.129], [8.514, 4.124, 5.994], [2.101, 9.997, 10.606], [6.064, 8.851, 5.242], [6.365, 3.506, 11.144], [7.062, 0.929, 16.25], [1.253, 4.799, 7.704], [4.155, 7.201, 11.516], [6.529, 2.838, 21.71], [9.393, 9.977, 19.294], [7.994, 2.836, 23.102], [10.534, 2.876, 17.703], [8.113, 4.373, 19.282], [1.276, 6.339, 21.713], [1.277, 9.843, 21.709], [1.279, 2.842, 21.719], [9.252, 9.852, 21.512], [4.04, 8.092, 23.468], [7.055, 4.695, 16.383], [5.263, 1.104, 19.901], [4.976, 9.885, 17.828], [6.846, 4.584, 23.532], [4.004, 9.853, 21.513], [9.512, 2.818, 19.398], [8.717, 9.841, 14.294], [4.039, 4.59, 23.479], [5.416, 8.087, 22.003], [7.999, 6.335, 23.101], [10.243, 6.056, 17.593], [1.602, 8.091, 23.521], [9.255, 2.839, 21.52], [5.41, 1.089, 22.002], [6.151, 8.152, 18.061], [5.188, 8.127, 19.86], [2.99, 3.178, 17.348], [10.66, 1.092, 22.004], [5.665, 6.864, 14.618], [6.43, 0.864, 18.303], [3.747, 9.834, 19.483], [6.852, 8.086, 23.528], [3.1, 3.659, 15.42], [6.697, 2.931, 15.578], [7.999, 9.84, 23.098], [3.867, 2.873, 19.257], [5.729, 2.812, 17.858], [10.516, 1.097, 19.941], [2.749, 6.339, 23.098], [6.526, 9.838, 21.713], [2.747, 2.84, 23.107], [9.286, 4.59, 23.476], [2.632, 4.451, 19.502], [1.595, 1.088, 23.531], [2.845, 1.071, 19.088], [5.094, 6.38, 17.876], [2.667, 8.233, 19.167], [5.153, 4.574, 19.824], [9.286, 1.088, 23.477], [10.085, 8.064, 19.819], [3.307, 5.478, 14.497], [9.306, 6.238, 19.333], [6.843, 1.089, 23.527], [3.23, 7.445, 12.804], [4.037, 1.092, 23.475], [1.598, 4.592, 23.533], [10.664, 8.091, 22.0], [6.484, 4.862, 18.284], [3.59, 6.336, 19.269], [10.663, 4.588, 22.007], [8.193, 1.413, 18.924], [9.253, 6.341, 21.516], [9.291, 8.092, 23.469], [4.006, 6.336, 21.516], [2.748, 9.843, 23.097], [4.004, 2.844, 21.521], [5.411, 4.585, 22.007], [1.172, 4.395, 15.64], [6.528, 6.334, 21.716], [1.205, 4.603, 17.788], [2.41, 2.085, 14.617], [7.453, 9.539, 18.753], [0.976, 6.05, 13.492], [4.103, 1.203, 13.216], [3.392, 8.096, 15.575], [4.045, 7.041, 14.49], [10.391, 9.873, 17.692], [1.472, 1.036, 17.057], [8.159, 6.529, 15.217], [1.206, 7.996, 16.96], [7.583, 6.731, 18.386], [7.203, 10.028, 15.146], [10.386, 2.315, 14.455], [5.952, 10.204, 14.094], [10.032, 4.726, 11.225], [4.194, 5.699, 10.957], [8.095, 2.934, 14.371], [2.502, 6.104, 17.615], [4.959, 2.979, 14.686], [8.982, 6.239, 12.993], [10.578, 4.637, 19.816]]}, "run_times": ["melt and quench of 2 cells with the learned potential PET-MAD, 64 runs (163 atoms): 2,560 to 5,248 s each on 4 vCPUs (AMD EPYC, Intel Xeon).", "r²SCAN relaxation, 128 runs (163 atoms): 107 to 1,574 s each on 16 vCPUs (AMD EPYC, Intel Xeon).", "HSE06 single point, 4 runs (163 atoms): 439 to 1,027 s each on 16 vCPUs (AMD EPYC, Intel Xeon)."]}